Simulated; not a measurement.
{"formula": "YZr4N4", "space_group": "I4/m", "property": "surface energy and work function", "of": {"face": "(1 1 0)", "termination": "half a plane of Y, with ZrN at 1.08 Å beneath it as cut"}, "method": {"name": "r²SCAN on a slab", "program": "dft", "known_error": "In our r²SCAN tests, work functions were 0.2 eV too low on average and up to 0.7 (37 faces of 16 crystals), and five elements' mean surface energies within 21% of measurement; compounds' are untested."}, "notes": ["The surface stress is rough: in our test on one face of a metal, it went from 0.8 to 1.9 N/m with the mesh and the thickness.", "The cut leaves half of one plane on each side, and a face that ends in a whole plane can have very different values.", "The cut breaks 25.0 Y–Zr (3.20 to 3.38 Å), 16.7 Zr–Zr (3.23 to 3.51 Å), 8.3 Y–N (2.41 Å) and 8.3 Zr–N (2.32 Å) bonds per nm², for the two new faces together.", "The slab is bare and stoichiometric. A learned potential (PET-OMat) chose its cut and starting positions, from which r²SCAN relaxed it. A reconstruction may have been missed, and no other thickness was tried."], "values": {"surface_energy_J_per_m2": 1.91, "work_function_eV": 2.52, "tensile_surface_stress_averaged_over_directions_N_per_m": 2.1, "outer_atoms_move_out_from_slab_middle_A": {"Y": 0.04}}, "structure": {"cell": {"a": 7.426, "c": 4.574}, "sites": [["Y", "2a", 0, 0, 0], ["Zr", "8h", 0.1847, 0.3888, 0], ["N", "8h", 0.1014, 0.6922, 0]], "relaxed_in": "r²SCAN", "starting_structure": "a calculated one from the Alexandria database", "slab": {"atoms": 54, "thickness_A": 15.8, "surface_cell": {"a": 4.57, "b": 10.5, "gamma": 90.0}}}, "ground_state": {"method": "r²SCAN", "program": "dft", "energy_above_hull_meV_per_atom": 37, "magnetic_order": "none"}, "notes_on_the_results": {"notes": ["Another cut of this face gives 1.82 J/m², as the mean of its two sides."]}, "run_times": {"this_property": ["The learned potential PET-OMat, first guess at the structure, which DFT may not use (9 atoms): 7 s on 4 vCPUs (Intel Xeon).", "The learned potential PET-OMat, screening and relaxations of candidate slabs, 3 runs (at most 112 atoms): from 49 s (1 face) to 2.2 min (14 faces) on 16 vCPUs, summing to 3.9 min.", "r²SCAN relaxation in a fixed cell (45 atoms, 32 k-points, cell with vacuum, 7 steps): 67 s on 16 vCPUs (AMD EPYC).", "r²SCAN single point (45 atoms, 60 k-points, cell with vacuum): 70 s on 16 vCPUs (AMD EPYC).", "r²SCAN single point, 3 runs: from 1.9 min (18 atoms, 936 k-points) to 3.1 min (9 atoms, 1,680 k-points) on 4 vCPUs, summing to 7.5 min.", "r²SCAN relaxation in a fixed cell, 4 runs (cell with vacuum): from 40 s (27 atoms, 40 k-points, 6 steps) to 85 s (54 atoms, 24 k-points, 7 steps) on 16 vCPUs (AMD EPYC), summing to 4.0 min.", "r²SCAN single point, 4 runs (cell with vacuum): from 49 s (27 atoms, 144 k-points) to 67 s (54 atoms, 72 k-points) on 16 vCPUs (AMD EPYC), summing to 3.9 min.", "r²SCAN single point, 2 runs (9 atoms): 2.0 min (1,872 k-points) and 2.4 min (1,728 k-points) on 4 vCPUs (Intel Xeon).", "Together these used 4.5 vCPU-hours.", "These runs were for 5 cuts of its faces together."]}}